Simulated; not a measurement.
{"formula": "Nb5Ir7", "space_group": "Pmm2", "property": "Mössbauer parameters", "of": {"nucleus": "193Ir"}, "method": {"name": "r²SCAN", "program": "dft", "known_error": "These runs use's own PAW data, which differ from the ground state's."}, "notes": ["Spin–orbit coupling is left out, which can move the gradients at and beside Ir. In our tests it moved some heavy elements' by next to nothing, and Bi's in Bi₂Se₃ by over half.", "Where the asymmetry is near 1, the signs and Vzz's axis say little."], "caution": "Some of these results are doubtful; see the notes after them.", "values": {"sites": {"Ir1": {"isomer_shift_mm_per_s": 0.13, "quadrupole_splitting_mm_per_s": 0.33}, "Ir2": {"isomer_shift_mm_per_s": 1.27, "quadrupole_splitting_mm_per_s": -0.82, "Vzz_1e21_V_per_m2": -5.3, "asymmetry": 0.15, "Vzz_axis": "along a (towards a neighbouring Ir)"}, "Ir3": {"isomer_shift_mm_per_s": 0.5, "quadrupole_splitting_mm_per_s": -1.37, "Vzz_1e21_V_per_m2": -8.72, "asymmetry": 0.3, "Vzz_axis": "along b"}, "Ir4": {"isomer_shift_mm_per_s": 1.17, "quadrupole_splitting_mm_per_s": -1.23, "Vzz_1e21_V_per_m2": -7.91, "asymmetry": 0.16, "Vzz_axis": "along a (towards a neighbouring Ir)"}, "Ir5": {"isomer_shift_mm_per_s": 0.81, "quadrupole_splitting_mm_per_s": 0.3, "Vzz_1e21_V_per_m2": 1.7, "asymmetry": 0.99}}, "mean_isomer_shift_mm_per_s": 0.84}, "structure": {"cell": {"a": 2.826, "b": 13.703, "c": 4.829}, "sites": [["Nb", "1a", 0, 0, 0], ["Nb", "2g", 0, 0.166, 0.3789], ["Nb", "2g", 0, 0.3404, 0.7411], ["Ir", "1b", 0, 0.5, 0.0731], ["Ir", "1c", 0.5, 0, 0.5103], ["Ir", "1d", 0.5, 0.5, 0.5588], ["Ir", "2h", 0.5, 0.1701, 0.875], ["Ir", "2h", 0.5, 0.3365, 0.2263]], "relaxed_in": "r²SCAN", "starting_structure": "a calculated one from the Materials Project"}, "ground_state": {"method": "r²SCAN", "program": "dft", "energy_above_hull_meV_per_atom": 96, "magnetic_order": "none"}, "notes_on_the_results": {"notes": ["The parameters are for atoms at rest. Velocities are for the γ ray of 73 keV. The splitting has the sign of eQVzz, for the ground level's tabulated quadrupole moment Q of +751 mb (Stone, IAEA, INDC(NDS)-0833, 2021). A site's number counts its element's sites in the structure's order.", "At Ir1, a coarser mesh of k-points changes the quadrupole splitting by 0.09 mm/s.", "So its gradient, in 10²¹ V/m², isn't given as a value: Vzz = +2.00 along a (towards a neighbouring Ir) and η = 0.62.", "At Ir3, a coarser mesh of k-points changes the quadrupole splitting by 0.13 mm/s.", "At Ir5, a coarser mesh of k-points changes the quadrupole splitting by 0.04 mm/s.", "At Ir5 the asymmetry is so near 1 that the quadrupole splitting and Vzz have no sign.", "By Löwdin's projections in the DFT code, Ir2's d orbitals hold 7.89 electrons, and dxy + dx²−y² − (dxz + dyz)/2 − dz² is +0.01, with z along the axis of Vzz; Ir3's d orbitals hold 7.89 electrons, and dxy + dx²−y² − (dxz + dyz)/2 − dz² is −0.08, with z along the axis of Vzz; Ir4's d orbitals hold 7.91 electrons, and dxy + dx²−y² − (dxz + dyz)/2 − dz² is +0.01, with z along the axis of Vzz. These counts move charge from anions to cations, so they compare only between sites with like neighbours, and to about 0.03 electron. A positive imbalance makes Vzz more positive, but uneven p orbitals, which aren't counted, often outweigh it.", "The isomer shift is against Ir metal, from the density at the nucleus by a straight line that is fitted to the measured shifts of 7 sites. So few sites make the known error itself unsure, and five of them are complex ions, which we calculated in salts of our own choice."]}, "run_times": {"this_property": ["r²SCAN single point with electric field gradients (12 atoms, 1,020 k-points): 94 s on 4 vCPUs (Intel Xeon).", "r²SCAN single point with electric field gradients on a coarser k-mesh as a check (12 atoms, 486 k-points): 80 s on 4 vCPUs (Intel Xeon).", "r²SCAN single point (12 atoms, 486 k-points): 48 s on 16 vCPUs (Intel Xeon).", "Together these used 24 vCPU-minutes."]}}